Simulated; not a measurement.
{"formula": "La2NiN", "space_group": "Cmcm", "property": "electric field gradients and quadrupole couplings", "method": {"name": "r²SCAN", "program": "our DFT code", "known_error": "In our tests on 74 crystals, 83 quadrupole couplings of various elements lay typically 10% from the measured ones, and within 25% four times in five, though small ones can be far off."}, "notes": ["The gradients are for atoms at rest. Vzz is the tensor's principal value of largest size. A coupling is the size of eQVzz/h, for the isotope's tabulated quadrupole moment Q (Stone, IAEA, INDC(NDS)-0833, 2021). A site's number counts its element's sites in the structure's order.", "The gradient at Ni is less sure than the known error says. In our repeats of gradients over 0.3 × 10²¹ V/m² that passed our other checks, our DFT code's and VASP's sizes differed by over a quarter at 17 of 48 sites of Ni and 12 of 44 of Ir, against 4% of all others."], "caution": "Some of these results are doubtful; see the notes after them.", "structure": {"cell": {"a": 3.823, "b": 22.382, "c": 3.826}, "sites": [["La", "4c", 0, 0.078, 0.25], ["La", "4c", 0, 0.3041, 0.25], ["Ni", "4c", 0, 0.4665, 0.25], ["N", "4c", 0, 0.1939, 0.25]], "relaxed_in": "r²SCAN", "starting_structure": "a calculated one from the Alexandria database"}, "values": {"sites": {"La1": {"Vzz_1e21_V_per_m2": -18.5, "asymmetry": 0.3, "isotope": "139La", "quadrupole_coupling_size_MHz": 92.3, "highest_NQR_line_MHz": 19.6}, "La2": {"Vzz_1e21_V_per_m2": 8.89, "asymmetry": 0.0, "isotope": "139La", "quadrupole_coupling_size_MHz": 44.3, "highest_NQR_line_MHz": 9.49}, "Ni": {"Vzz_1e21_V_per_m2": 3.75, "asymmetry": 0.53, "isotope": "61Ni", "quadrupole_coupling_size_MHz": 14.7, "highest_NQR_line_MHz": 7.67}, "N": {"Vzz_1e21_V_per_m2": -0.99, "asymmetry": 0.11, "Vzz_axis": "along b (towards a neighbouring La)", "isotope": "14N", "quadrupole_coupling_size_MHz": 0.491, "highest_NQR_line_MHz": 0.381}}}, "ground_state": {"method": "r²SCAN", "program": "our DFT code", "energy_above_hull_meV_per_atom": 9, "magnetic_order": "none"}, "notes_on_the_results": {"notes": ["By Löwdin's projections, N's p orbital along the axis of Vzz holds 1.37 electrons, and the two across it 1.37 each on average. These counts move charge from anions to cations, so they compare only between sites with like neighbours, and to about 0.03 electron. In our tests an imbalance of under 0.2 electron followed the gradient poorly.", "At La1, La2 and Ni, a coarser mesh of k-points may change the gradient by up to a quarter, or by 0.04 × 10²¹ V/m² where it is small."]}, "run_times": {"this_property": ["Our DFT code, r²SCAN single point with electric field gradients, 2 runs (8 atoms): 15 s (1,512 k-points) and 32 s (2,700 k-points) on 16 vCPUs (AMD EPYC).", "Our DFT code, r²SCAN single point (8 atoms, 640 k-points): 39 s on 4 vCPUs (AMD EPYC).", "Together these used 15 vCPU-minutes."]}}